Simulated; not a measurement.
{"formula": "TlLa2NiO6", "space_group": "P2_1/c", "property": "relaxed structure and formation energy", "method": {"name": "r²SCAN+U (U = 2.4 eV on Ni)", "program": "dft", "known_error": "On oxides and halides with a U in our tests, it missed measured formation enthalpies by 0.03 eV per atom and volumes by 1% on average. Its competing phases and elements may have used any of our builds. Put on one zero, their energies agreed within 0.13 meV per atom in nine of ten, but about one magnetic run in fifty ended in another state."}, "notes": ["A learned potential took the relaxation's first steps, and DFT finished it. No distortion of lower symmetry was looked for, except any that an order of spins or orbitals brings, so the crystal may be unstable against one.", "The values with spin–orbit coupling rest on a further run, with no atom moved and the spins started along c. All the others leave it out.", "The hull is built from a list of measured and predicted phases of these elements, in the same method. Most of those were relaxed by a learned potential and then loosely by DFT, which in a few left the potential's cell as it was.", "The energies of the metals with a U, and of O₂, F₂ and Cl₂, each have a shift that is fitted to measured formation enthalpies.", "A label such as O1 counts that element's sites, in the structure's order.", "Our list of phases has no other structure of this formula, so none was compared.", "In our tests on oxides, the gap in r²SCAN with a U missed measured ones by 0.5 eV on average, and was about as often too wide as too narrow.", "r²SCAN+U can choose the wrong magnetic order, or give one to a crystal that really has none."], "caution": "Some of these results are doubtful; see the notes after them.", "values": {"formation_energy_eV_per_atom": -2.343, "energy_above_hull_meV_per_atom": 75, "band_gap_eV": 0.44, "gap_is_direct": false, "least_direct_gap_eV": 0.8, "density_g_per_cm3": 7.86, "volume_Å3_per_atom": 13.45, "magnetic_order": "ferromagnetic", "kind_of_order_is_decided_in_this_method": true, "net_moment_μB_per_formula_unit": 1.0, "formation_energy_with_spin_orbit_eV_per_atom": -2.336, "band_gap_with_spin_orbit_eV": 0.41, "dimensions_of_bonding": 3, "is_polar": false, "nearest_neighbours_Å": {"Ni–O": 1.91, "Tl–O": 2.16, "La–O": 2.39}, "neighbours": {"Tl": "6 O (2 at 2.16 and 4 at 2.29 Å) [TlO₆ octahedron, angles 86 to 94°]", "La": "8 O at 2.39 to 3.18 Å [2 more O at 3.37 to 3.41 Å]", "Ni": "6 O (2 at 1.91, 2 at 1.92 and 2 at 2.17 Å) [NiO₆ octahedron, uneven bonds]", "O1": "1 Tl at 2.16 Å, 1 Ni at 2.17 Å and 2 La at 2.39 and 2.50 Å", "O2": "1 Ni at 1.91 Å, 1 Tl at 2.29 Å and 3 La (1 at 2.40, 1 at 2.59 and 1 at 3.18 Å)", "O3": "1 Ni at 1.92 Å, 1 Tl at 2.29 Å and 3 La (1 at 2.44, 1 at 2.63 and 1 at 2.86 Å)"}, "shortest_distances_of_other_pairs_Å": {"La–Ni": 3.27, "Tl–La": 3.35, "La–La": 3.89}, "lowest_mixture_of_other_formulas": [{"formula": "LaNiO3", "space_group": "R-3c", "share_of_atoms": 0.5, "formation_energy_eV_per_atom": -2.478, "structure_is_from": "the Materials Project"}, {"formula": "TlLaO3", "space_group": "P6_3/mmc", "share_of_atoms": 0.5, "formation_energy_eV_per_atom": -2.358, "structure_is_from": "our own calculations"}], "energy_above_that_mixture_meV_per_atom": 75}, "structure": {"cell": {"a": 5.675, "b": 5.733, "c": 9.756, "beta": 122.04}, "sites": [["Tl", "2a", 0, 0, 0], ["La", "4e", 0.2752, 0.0493, 0.7569], ["Ni", "2d", 0.5, 0, 0.5], ["O", "4e", 0.1474, 0.0323, 0.254], ["O", "4e", 0.2949, 0.6905, 0.0612], ["O", "4e", 0.3739, 0.2267, 0.0569]], "relaxed_in": "r²SCAN+U (U = 2.4 eV on Ni)", "before_relaxation": {"source": "a calculated one from the Alexandria database", "space_group": "P2_1/c", "cell": {"a": 5.707, "b": 5.812, "c": 9.824, "beta": 121.51}, "sites": [["Tl", "2a", 0, 0, 0], ["La", "4e", 0.2795, 0.0546, 0.7582], ["Ni", "2d", 0.5, 0, 0.5], ["O", "4e", 0.1381, 0.0392, 0.2531], ["O", "4e", 0.2989, 0.6887, 0.067], ["O", "4e", 0.3795, 0.2243, 0.06]]}}, "notes_on_the_results": {"notes": ["Through its 6 O, Tl shares faces with 2 La, edges with 4 La, and corners with 2 La and 6 Ni. Through its 8 O, La shares faces with 1 Tl and 1 Ni, edges with 2 Tl, 4 La and 2 Ni, and corners with 1 Tl, 6 La and 1 Ni. Through its 6 O, Ni shares faces with 2 La, edges with 4 La, and corners with 6 Tl and 2 La.", "The formation energy is relative to hcp Tl, double hcp La, Ni's fitted energy and O₂'s fitted energy.", "The gap depends on the magnetic order: on the k-points of the final runs in r²SCAN+U, an order with opposed spins at +6.9 meV per Ni has a gap about 0.4 eV wider than the given order's.", "Occupations of the d shells' natural orbitals, out of 1 for each spin, with U = 2.4 eV on Ni: Ni, majority 1.00 × 3, 0.98, 0.65 and minority 1.00, 0.99 × 2, 0.34, 0.20.", "The electrons with a U may settle in several states, and this is the lowest that a search found in this cell.", "The band gap is indirect, from Γ to the zone-boundary point k = (0, 0.5, 0). Both edges of the gap belong to the majority spin. The least direct gap within one spin lies at a point near k = (0, 0.43, 0). Here k is in the reciprocal axes of the conventional cell."]}, "run_times": {"relaxation_and_ground_state": ["The learned potential PET-OMat, first guess at the structure, which DFT may not use (20 atoms): 6 s on 4 vCPUs (AMD EPYC).", "r²SCAN+U single point, 7 runs (20 atoms): from 13 s (24 k-points, spin-polarised, light settings) to 74 s (36 k-points, spin-polarised) on 4 vCPUs (Intel Xeon), summing to 4.1 min.", "r²SCAN+U single point, 20 runs (spin-polarised): from 10 s (20 atoms, 72 k-points, light settings) to 2.2 min (40 atoms, 96 k-points) on 16 vCPUs, summing to 13 min.", "r²SCAN+U search for the lowest filling of the orbitals, 3 runs (20 atoms, spin-polarised, light settings): from 32 s to 76 s (both of those: 12 k-points) on 4 vCPUs (Intel Xeon), summing to 2.6 min.", "r²SCAN+U relaxation, 2 runs (spin-polarised): 43 s (20 atoms, 75 k-points, 8 steps) and 1.7 min (40 atoms, 96 k-points, 6 steps) on 16 vCPUs (Intel Xeon).", "r²SCAN+U single point with band energies, 4 runs (20 atoms, spin-polarised): from 18 s (48 k-points, bands at 21 k-points) to 81 s (192 k-points, bands at 160 k-points) on 16 vCPUs (Intel Xeon), summing to 2.6 min.", "r²SCAN+U+SOC single point with band energies (20 atoms, 48 k-points, bands at 21 k-points): 43 s on 16 vCPUs (Intel Xeon).", "Together these used 5.4 vCPU-hours."]}}